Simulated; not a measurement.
{"formula": "Ba2Pd5Ga3", "space_group": "Ibam", "property": "orbital make-up of the electronic states", "method": {"name": "r²SCAN, with Löwdin's projections of the states", "program": "our DFT code", "known_error": "In our tests on 61 crystals, our DFT code and VASP agreed within 0.05 eV on a centre and 1 point on a share nine times in ten, but another choice of orbitals often changes a share by 10 to 60% of itself, and typically moves a centre by 0.1 eV, or by 0.3 for an early metal's d and 0.7 for a metal's p."}, "notes": ["Our DFT code projects the states on free atoms' orbitals, made orthogonal by Löwdin's method, and our own script averages over energy, so counts and shares are approximate.", "A shell's centre is the mean energy of the middle 80% of its filled states, over all its element's atoms, and its marks are the means around their 10% and 90% points. Its count includes its share of the bonds, so a formally empty shell has one too.", "Energies are from the Fermi level, and states are counted down to −12 eV, or −17 for Ba 5p, Ga 4s and Ga 4p. A shell may have gaps between its marks, so its centre is a mean and needn't be a level. Weight in a distant band can pull a mark far out, and the centre too.", "Densities of states are of both spins, and are converged to about 5%, except beside narrow peaks and in dips. Those at the Fermi level are averaged over about 0.1 eV, so beside a steep edge they take in its tail.", "The rest of the states lies in shells that aren't named, such as most elements' outer s, or in no orbital, as between the atoms. Most metals' empty p shells aren't projected on, so their neighbours' counts and shares take in part of that weight.", "The empty d shell of Ba is projected on for the shares, and not for the counts.", "The d shell of Ba is wide enough to take in part of the neighbours' states, so its weight at the Fermi level can be too high.", "These states are calculated without spin–orbit coupling, which would split Ba 5p."], "structure": {"cell": {"a": 10.077, "b": 12.91, "c": 6.516}, "sites": [["Ba", "8j", 0.2488, 0.3655, 0], ["Pd", "4a", 0, 0, 0.25], ["Pd", "8g", 0, 0.2341, 0.25], ["Pd", "8j", 0.1234, 0.615, 0], ["Ga", "4b", 0.5, 0, 0.25], ["Ga", "8j", 0.1196, 0.1174, 0]], "relaxed_in": "r²SCAN", "starting_structure": "a calculated one from the Alexandria database"}, "values": {"filled_shells": {"Ba 5p": {"electrons_per_atom": 5.9, "centre_eV": -13.43, "lower_mark_eV": -13.6, "upper_mark_eV": -12.3}, "Pd 4d": {"electrons_per_atom": 9.4, "centre_eV": -3.01, "lower_mark_eV": -4.1, "upper_mark_eV": -1.8}, "Ga 4s": {"electrons_per_atom": 1.4, "centre_eV": -6.37, "lower_mark_eV": -7.8, "upper_mark_eV": -1.4}, "Ga 4p": {"electrons_per_atom": 2.1, "centre_eV": -2.78, "lower_mark_eV": -6.1, "upper_mark_eV": -0.4}}, "states_at_the_fermi_level_per_eV_per_atom": 0.38, "mean_states_per_eV_per_atom_in_ranges_from_the_fermi_level": {"−1.5 to 0 eV": 0.41, "−0.3 to 0 eV": 0.33, "0 to 0.3 eV": 0.44, "0 to 1.5 eV": 0.53}, "shares_at_the_fermi_level_percent": {"Ga 4p": 37, "Pd 4d": 25, "Ba 5d": 19, "Ga 4s": 4, "the rest": 14}, "states_at_the_fermi_level_per_eV_per_atom_of_its_element": {"Ba 5d": 0.37, "Pd 4d": 0.19, "Ga 4s": 0.056, "Ga 4p": 0.47}}, "ground_state": {"method": "r²SCAN", "program": "our DFT code", "energy_above_hull_meV_per_atom": 79, "magnetic_order": "none"}, "notes_on_the_results": {"notes": ["Within 1.5 eV of the Fermi level the density of states, per eV and atom and averaged over about 0.1 eV, is highest (0.68) at the lower end of that range. Within 1.5 eV of the Fermi level it is lowest (0.33) at −0.25 eV."]}, "run_times": {"this_property": ["Our DFT code, r²SCAN single point with density of states, 2 runs (20 atoms, 7×7×7 k-mesh, 12×12×12 k-mesh for the density of states): 3.8 to 4.7 min each on 16 vCPUs (Intel Xeon).", "Of these, the runs added for the analysis of the shells (methods run: r²SCAN) used 61 vCPU-minutes.", "Of these, the runs added for the analysis of the Fermi level (methods run: r²SCAN) used 75 vCPU-minutes.", "A calculation may also rest on runs that weren't added for it."]}}